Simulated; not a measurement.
{"formula": "YbAu", "space_group": "Pnma", "property": "surface energy and work function", "of": {"face": "(1 0 0)", "termination": "Au, with Yb at 1.01 Å beneath it as cut"}, "method": {"name": "r²SCAN on a slab", "program": "dft", "known_error": "In our r²SCAN tests, work functions were 0.2 eV too low on average and up to 0.7 (37 faces of 16 crystals), and five elements' mean surface energies within 21% of measurement; compounds' are untested."}, "notes": ["The surface stress is rough: in our test on one face of a metal, it went from 0.8 to 1.9 N/m with the mesh and the thickness.", "The cut breaks 22.8 Yb–Au (3.05 to 3.12 Å) and 7.6 Au–Au (2.92 Å) bonds per nm², for the two new faces together.", "The slab is bare and stoichiometric. A learned potential (PET-OMat) chose its cut and starting positions, from which r²SCAN relaxed it. A reconstruction may have been missed, and no other thickness was tried.", "The values leave out spin–orbit coupling.", "The remaining notes are on the crystal's structure and ground state.", "r²SCAN binds trivalent Yb too weakly, by about 0.6 eV for each Yb atom beyond its usual error, and divalent YbCl₂ by 0.4, in our tests against measurement. It also puts Yb's filled 4f levels too high, which narrows the gap of a compound of divalent Yb or closes it."], "caution": "The crystal's structure or ground state is in some doubt; see the notes after the results.", "values": {"surface_energy_J_per_m2": 0.99, "work_function_eV": 3.69, "tensile_surface_stress_averaged_over_directions_N_per_m": 0.6, "outer_atoms_move_out_from_slab_middle_A": {"Au": -0.19}}, "structure": {"cell": {"a": 7.293, "b": 4.549, "c": 5.777}, "sites": [["Yb", "4c", 0.181, 0.25, 0.1402], ["Au", "4c", 0.0423, 0.25, 0.6497]], "relaxed_in": "r²SCAN", "starting_structure": "a calculated one from the Materials Project", "slab": {"atoms": 16, "thickness_A": 14.6, "surface_cell": {"a": 4.55, "b": 5.78, "gamma": 90.0}}}, "ground_state": {"method": "r²SCAN", "program": "dft", "energy_above_hull_meV_per_atom": 0, "magnetic_order": "none"}, "notes_on_the_results": {"notes": ["The remaining notes are on the crystal's structure and ground state.", "Spin–orbit coupling takes the ground state's density of states at the Fermi level from 0.79 to 2.60 per eV per atom. So large a change may come from a sharp peak, and is then unreliable."]}, "run_times": {"this_property": ["The learned potential PET-OMat, first guess at the structure, which DFT may not use (8 atoms): 11 s on 4 vCPUs (AMD EPYC).", "The learned potential PET-OMat, screening and relaxations of candidate slabs, 3 runs (at most 112 atoms): from 32 s (1 face) to 2.4 min (13 faces) on 16 vCPUs (AMD EPYC), summing to 3.6 min.", "r²SCAN relaxation in a fixed cell, 3 runs (cell with vacuum, 4 steps): from 14 s (16 atoms, 56 k-points) to 2.2 min (32 atoms, 28 k-points) on 16 vCPUs, summing to 3.0 min.", "r²SCAN single point, 6 runs: from 17 s (8 atoms, 1,150 k-points) to 1.7 min (32 atoms, 50 k-points, cell with vacuum) on 16 vCPUs, summing to 4.4 min.", "Together these used 3.0 vCPU-hours.", "These runs were for 3 cuts of its faces together."]}}